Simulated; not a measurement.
{"formula": "Na3Sr2RuO6", "space_group": "C2/m", "property": "refractive index and optical absorption", "method": {"name": "r²SCAN by independent particles, moved to HSE06's gap, without excitons, local fields, phonons or spin–orbit coupling", "program": "dft", "known_error": "We have no test on magnets, and in our tests on 54 other crystals with direct gaps over 1.2 eV, it missed the refractive index measured below the gap by 3% on average."}, "notes": ["In a magnet one shift for all transitions is crude, and those within an ion's own shell, which colour many such crystals, are missing.", "The onsets share the error of HSE06's gap. In our one test on a magnet of a 4d or 5d metal HSE06's gap was about 2 eV wider than the measured one, and in 44 magnetic insulators of 3d metals it missed by 0.7 eV on average.", "The remaining notes are on the crystal's structure and ground state.", "r²SCAN can choose the wrong magnetic order, or give one to a crystal that really has none."], "caution": "The crystal's structure or ground state is in some doubt; see the notes after the results.", "values": {"refractive_index_at_long_wavelengths": 1.99, "electronic_permittivity": 3.94, "refractive_index_at_589_nm": 2.08, "refractive_index_at_589_nm_by_polarisation": {"nearly perpendicular to the ab plane": 2.04, "at 8° from a": 2.09, "along b": 2.1}, "birefringence_at_long_wavelengths": 0.054, "birefringence_at_589_nm": 0.06, "abbe_number": 12, "onset_of_direct_absorption_at_1_per_μm_eV": 3.18, "onset_above_band_gap_eV": 0.13, "onset_of_direct_absorption_at_10_per_μm_eV": 3.23, "direct_absorption_at_589_nm_per_μm": 0, "efficiency_of_an_ideal_solar_cell_0.5_μm_thick_by_direct_absorption_percent": 1.8}, "structure": {"cell": {"a": 5.914, "b": 10.413, "c": 5.783, "beta": 109.42}, "sites": [["Na", "2a", 0, 0, 0], ["Na", "4g", 0, 0.3568, 0], ["Sr", "4h", 0, 0.1687, 0.5], ["Ru", "2d", 0, 0.5, 0.5], ["O", "4i", 0.2867, 0, 0.7038], ["O", "8j", 0.2055, 0.3642, 0.7167]], "relaxed_in": "r²SCAN", "starting_structure": "a calculated one, made by putting other elements into a structure from the Materials Project or the Crystallography Open Database and relaxing it with the learned potential PET-OMat"}, "ground_state": {"method": "r²SCAN", "program": "dft", "energy_above_hull_meV_per_atom": 37, "magnetic_order": "antiferromagnetic"}, "notes_on_the_results": {"notes": ["Every transition is moved up by 1.34 eV, which makes the least direct gap 3.07 eV, as in HSE06. The band gap in HSE06 is 3.05 eV, and without phonons nothing is absorbed between the two.", "The transition across r²SCAN's least direct gap is forbidden or nearly so: its Kane energy 2|p|²/m is under 0.01 eV. No transition at that point up to 3.0 eV higher has a mean Kane energy of 1 eV.", "The polarisations' onsets lie close together: their spread, from where one reaches 1 per μm to where all do, is 0.04 eV.", "Up to 10 eV, the mean ε₂, smoothed by 0.1 eV, has 6 peaks, of which the lowest in energy and the most prominent are 1.8 at 3.3 eV, 5.2 at 4.2 eV, 4.8 at 6.8 eV and 3.8 at 7.9 eV.", "Sunlight (AM1.5G) offers 1.6 mA/cm² above the band gap of 3.05 eV, of which a film 500 nm thick on a mirror, with no reflection at its front, absorbs 0.7. With only the radiative loss of a perfect absorber with that gap, a film's efficiency would be 1.8%.", "The remaining notes are on the crystal's structure and ground state.", "Without a U, the gap in r²SCAN of a compound with moments on an open d shell can be several times too narrow.", "The ground state leaves out spin–orbit coupling, which is strong on Ru, and can change or remove the moments, and with them the order and any gap."]}, "run_times": {"this_property": ["HSE06 single point with band energies (24 atoms, 24 k-points, bands at 6 k-points, spin-polarised): 39 s on 16 vCPUs (AMD EPYC 9R45).", "r²SCAN single point with independent-particle optics (24 atoms, 147 k-points, 201 bands, k·p interpolation between the k-points, spin-polarised): 1.8 min on 16 vCPUs (Intel Xeon).", "r²SCAN single point with independent-particle optics (24 atoms, 147 k-points, 1 k-point for the optics, 65 empty bands, spin-polarised): 1.8 min on 16 vCPUs (Intel Xeon).", "Together these used 67 vCPU-minutes."]}}